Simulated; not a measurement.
{"formula": "FrCmCl4", "space_group": "P-1", "property": "band gap", "method": {"name": "HSE06, without phonons or spin–orbit coupling, but for the values that name the coupling", "program": "dft", "known_error": "We have no test on such magnets, and in our tests on four magnetic dioxides of actinides HSE06 missed the measured gap by 0.3 eV on average."}, "notes": ["That is with the moments along c, and is only an estimate, since a magnet's band edges may be other states in the two methods.", "Coordinates of k are in the reciprocal axes of the conventional cell.", "The remaining notes are on the crystal's structure and ground state.", "Nearly all the compounds of Cm and Fr from which the hull is built are copies of like elements' compounds, so a missing competing phase is likelier than usual.", "r²SCAN+rVV10 can choose the wrong magnetic order, or give one to a crystal that really has none."], "values": {"band_gap_eV": 5.9, "gap_type": "indirect", "valence_top_at": "Γ", "conduction_bottom_at": "zone-boundary point k = (0.5, 0, 0)", "least_direct_gap_eV": 5.97, "least_direct_gap_at": "Γ", "band_gap_with_spin_orbit_eV": 5.44}, "structure": {"cell": {"a": 6.49, "b": 6.951, "c": 8.561, "alpha": 90.1, "beta": 96.81, "gamma": 100.83}, "sites": [["Fr", "2i", 0.2464, 0.2787, 0.0493], ["Cm", "2i", 0.1882, 0.7967, 0.4474], ["Cl", "2i", 0.1001, -0.0033, 0.7041], ["Cl", "2i", 0.1233, 0.5138, 0.6819], ["Cl", "2i", 0.304, 0.7806, 0.1545], ["Cl", "2i", 0.4076, 0.2041, 0.4363]], "relaxed_in": "r²SCAN+rVV10", "starting_structure": "a guess, made by putting other elements into another crystal's structure, with its cell estimated from like compounds, by learned potentials and a fit to DFT's volumes"}, "ground_state": {"method": "r²SCAN+rVV10", "program": "dft", "energy_above_hull_meV_per_atom": 10, "band_gap_eV": 4.12, "band_gap_with_spin_orbit_eV": 3.66, "magnetic_order": "antiferromagnetic"}, "notes_on_the_results": {"notes": ["The gap with spin–orbit coupling is HSE06's, less the 0.46 eV that the coupling takes from the gap in r²SCAN+rVV10 on this structure."]}, "run_times": {"this_property": ["HSE06 single point with band energies (12 atoms, 18 k-points, bands at 6 k-points, spin-polarised): 3.7 min on 32 vCPUs (AMD EPYC)."]}}